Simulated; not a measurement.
{"subject": "Diffusion of one Hf adatom on Si(111), with one H on each top Si atom", "series": ["Adatoms on Si(111), with one H on each top Si atom, in which the adatom changes"], "substrate": "The cell has H₁₈Si₅₄ and one adatom, in 11.53 × 11.53 Å at 120°, and is 25.5 Å high. The slab was cut from the bulk crystal, with 3 bilayers and an H-capped back. The lowest bilayer and its H are held. Its lattice constants are r²SCAN+rVV10's. The clean slab was relaxed in each semilocal method, also from one random shake, which found nothing lower by over 0.02 eV.", "method": {"r²SCAN+rVV10": "Plane-wave PAW in the DFT code, with a cutoff of 510 eV (the middle of a smooth one), 2 × 2 k-points centred on Γ, Gaussian smearing of 0.01 eV extrapolated to zero, and a dipole correction. Spin is collinear, with a free moment. Each site and saddle is converged to 0.03 eV/Å on DFT's own forces, and each saddle's DFT curvature along its path is negative or nearly zero, unless a doubt says otherwise. Forces had an SCF tolerance of 1e-6 eV an atom, which is looser than the default. Each energy had the default, and the program's search for lower electronic states.", "rev-vdW-DF2": "Converged in the same way in the same cell, with a cutoff of 510 eV. Its points began at r²SCAN+rVV10's, and it had no search of its own for other sites or paths.", "PBEsol": "Converged in the same way in the same cell, with a cutoff of 510 eV. Its points began at r²SCAN+rVV10's, and it had no search of its own for other sites or paths.", "HSE06+D3(BJ)": "Single points on r²SCAN+rVV10's structures, at 510 eV, with the search for lower electronic states. D3 has its published weights, under which its coefficients can jump along a path, so the barriers are HSE06's without it. Only each route's highest saddle was repeated.", "search": "The learned potential PET-MAD-S v1.6.0 and then PET-OMat-S v1.0.0, corrected to this case's 478 r²SCAN+rVV10 points, proposed the structures. From 8 unlike places it found 21 sites and traced 207 paths between sites. Exchange with the surface's atoms isn't covered. Every energy here is DFT's, but which sites a saddle joins, and the stability of each point in other directions, rest on that corrected potential. Two uncorrected potentials also relaxed starts on and between the surface's caps, and gave no new low site. Its last rounds also let routes stop at minima beneath the surface that lie above the lowest site, and those then count among its sites.", "left_out": "The energies have no zero-point or thermal part, and no spin–orbit coupling. The cell is neutral, and the surface has no defects but those named."}, "known_errors": ["Against 87 measured barriers on flat faces, mostly of metals, r²SCAN+rVV10's median error is 26% (0.08 eV), more often too high than too low, which misses our mark of 20%. Between cases that share an adatom or a substrate and differ by over 0.1 eV, it has the right order in 169 of 186 pairs, with a mean error of 47% of the mean difference. The measurements have errors too, and those of different laboratories sometimes differ severalfold. Only 9 of them aren't on metals (Ge(001), Si(001), TiO2(110), graphene), and there the median error is 31% (0.09 eV), or 26% in PBEsol.", "Against 26 measured adsorption energies of metal atoms, nearly all on metals, r²SCAN+rVV10's median error is 26% (0.53 eV; always guessing the measured median gives 15%), and it binds too strongly in 21. That misses our mark of 10%.", "A harder search from other starts, begun on another potential, was made for 19 random cases of this sort (4 slower ones, on the less symmetric faces above all, had not ended, and may do worse). It changed 1 of 18 barriers by over 0.03 eV (+0.12 eV), and 3 more had a value in only one of the searches. Rearranged structures are only met by chance, and it met one over 0.1 eV below the usual search's lowest in 4 of those cases. In one its lowest site was 0.1 eV (3%) lower.", "Thicker or wider slabs of this sort weren't tried with an adatom."], "meanings": "An adsorption energy is from the clean slab and the free atom, and is negative where the atom binds. A barrier for hopping is the highest saddle on the lowest route that was found from the adatom's lowest site to a copy of it, less that site's energy. A structure counts as rearranged, and not as a site, if an atom of the slab has left its place, or if the adatom lies over 2 Å below where it would touch the slab from above (by covalent radii). Hydrogen isn't counted in that height, and at a site the hydrogens may have turned, and one may have left its atom, by up to 4.2 Å.", "doubts": ["Some of these results are doubtful; see the notes after them."], "energies_eV": {"barrier for hopping, in the easiest direction": {"r²SCAN+rVV10": 1.143, "rev-vdW-DF2": 1.162, "PBEsol": 1.291, "HSE06": 1.177}, "adsorption energy": {"r²SCAN+rVV10": -4.07, "rev-vdW-DF2": -3.939, "PBEsol": -4.706, "HSE06+D3(BJ)": -4.035}, "adsorption energy in the rearranged structure": {"r²SCAN+rVV10": -4.607}}, "agreement_between_methods": ["The barrier for hopping spans 0.148 eV among these 4 methods, or 12% of their mean size.", "The adsorption energy spans 0.767 eV among these 4 methods, or 18% of their mean size.", "They agree on the sign of each energy that more than one of them gives."], "routes_in_r²SCAN+rVV10": {"barrier for hopping, in the easiest direction": "Routes of this height span the whole plane. On the corrected potential one of them has 6 moves, of 0.2, 2.3, 0.2, 2.3, 0.2 and 0.0 Å, and advances by (-3.8, 0.0) Å. A move of under 0.3 Å is the surface's own rearrangement, such as a dimer's flip. At its highest saddle it is mostly the surface's atoms that move."}, "sites_and_saddles_in_r²SCAN+rVV10": {"lowest site": {"nearest_neighbours_A": "1 H at 1.84, 1 H at 2.17, 2 Si at 2.58, 1 Si at 2.67, 1 Si at 2.70, 1 Si at 2.95, 1 Si at 2.97", "height_over_the_clean_slab's_outermost_atom_A": -0.42, "most_displaced_atom_of_the_slab": "H, by 3.10 Å, with its neighbours 1 Hf at 1.84 Å", "adatom's_Hirshfeld_moment_muB": 0.0, "highest_filled_and_lowest_empty_level_at_the_sampled_k_points_from_the_vacuum_eV": {"r²SCAN+rVV10": [-5.21, -4.11], "HSE06+D3(BJ)": [-5.41, -3.88]}, "atoms_around_the_adatom_A": "Hf 0.00 0.00 0.00; H -0.44 -0.05 1.79; H -1.79 1.20 0.22; Si 0.66 -2.44 -0.50; Si 2.09 1.20 -0.93; Si -1.93 1.27 -1.34; Si -1.68 -1.03 -1.84; Si 2.08 -1.02 -1.83; Si 0.16 2.30 -1.88; H 1.76 -3.09 0.32"}, "saddle of the hop": {"energy_over_the_lowest_site_eV": 1.143, "nearest_neighbours_A": "1 H at 1.86, 1 H at 2.03, 1 Si at 2.65, 1 Si at 2.66, 1 Si at 2.71, 1 H at 2.79, 1 Si at 2.94", "height_over_the_clean_slab's_outermost_atom_A": 0.21, "most_displaced_atom_of_the_slab": "H, by 2.98 Å, with its neighbours 1 Hf at 1.86 Å", "adatom's_Hirshfeld_moment_muB": 0.88, "cell's_moment_muB": 2.0, "highest_filled_and_lowest_empty_level_at_the_sampled_k_points_from_the_vacuum_eV": {"r²SCAN+rVV10": [-4.43, -4.13], "HSE06+D3(BJ)": [-4.53, -3.9]}, "adatom's_rough_share_of_the_motion_along_the_path": 0.06, "atoms_around_the_adatom_A": "Hf 0.00 0.00 0.00; H 0.46 0.07 1.80; H -1.77 -0.97 -0.30; Si -0.06 0.10 -2.65; Si -0.04 2.19 -1.51; Si 1.92 -1.13 -1.53; H 2.46 -1.31 -0.10; Si -1.95 -1.09 -1.91"}, "other site 1": {"energy_over_the_lowest_site_eV": 0.307, "nearest_neighbours_A": "1 H at 1.84, 2 H at 2.07, 1 Si at 2.56, 1 Si at 2.57, 1 Si at 2.58, 1 Si at 2.85, 1 Si at 2.99, 1 Si at 3.00", "height_over_the_clean_slab's_outermost_atom_A": -0.39, "most_displaced_atom_of_the_slab": "H, by 3.17 Å, with its neighbours 1 Hf at 1.84 Å", "adatom's_Bader_charge_e": 1.66, "adatom's_Hirshfeld_moment_muB": 0.54, "cell's_moment_muB": 2.0, "atoms_around_the_adatom_A": "Hf 0.00 0.00 0.00; H -0.44 -0.26 1.76; H -1.57 1.31 0.31; H 0.34 -2.02 0.31; Si 0.18 -2.21 -1.28; Si -1.84 1.26 -1.28; Si 2.10 1.22 -0.88; Si -1.84 -1.05 -1.91; Si 2.09 -0.96 -1.91; Si 0.20 2.30 -1.91"}, "other site 2": {"energy_over_the_lowest_site_eV": 0.514, "nearest_neighbours_A": "1 H at 1.86, 1 H at 2.01, 1 H at 2.02, 1 Si at 2.63, 1 Si at 2.68, 2 Si at 2.84", "height_over_the_clean_slab's_outermost_atom_A": 0.22, "most_displaced_atom_of_the_slab": "H, by 2.89 Å, with its neighbours 1 Hf at 1.86 Å", "adatom's_Bader_charge_e": 1.57, "adatom's_Hirshfeld_moment_muB": 1.0, "cell's_moment_muB": 2.0, "highest_filled_and_lowest_empty_level_at_the_sampled_k_points_from_the_vacuum_eV": {"r²SCAN+rVV10": [-4.44, -4.03]}, "atoms_around_the_adatom_A": "Hf 0.00 0.00 0.00; H 0.15 -0.06 1.86; H -1.73 -1.00 -0.24; H -0.02 2.00 -0.24; Si 1.85 -1.07 -1.54; Si 0.03 -0.02 -2.68; Si -1.91 -1.05 -1.83; Si -0.05 2.17 -1.83"}, "rearranged structure": {"energy_over_the_lowest_site_eV": -0.537, "nearest_neighbours_A": "1 H at 1.86, 1 H at 2.11, 1 H at 2.16, 3 Si at 2.57, 1 Si at 2.99, 1 Si at 3.00, 1 Si at 3.02", "height_over_the_clean_slab's_outermost_atom_A": -0.22, "most_displaced_atom_of_the_slab": "H, by 2.46 Å, with its neighbours 1 H at 0.79, 1 H at 1.78, 1 Hf at 2.11 Å", "adatom's_Bader_charge_e": 1.73, "adatom's_Hirshfeld_moment_muB": 0.0, "highest_filled_and_lowest_empty_level_at_the_sampled_k_points_from_the_vacuum_eV": {"r²SCAN+rVV10": [-5.0, -3.76]}, "atoms_around_the_adatom_A": "Hf 0.00 0.00 0.00; H -0.06 -0.60 1.76; H 0.00 1.18 1.75; H 0.07 1.77 1.24; Si 0.00 -2.29 -1.16; Si -1.97 1.14 -1.19; Si 1.97 1.14 -1.19; Si -1.87 -1.08 -2.07; Si 1.87 -1.08 -2.07; Si 0.00 2.19 -2.07"}}, "clean_surface": {"band_edges_on_a_Γ_centred_3x3_mesh_from_the_vacuum_eV": {"r²SCAN+rVV10": [-4.92, -3.63], "HSE06+D3(BJ)": [-5.15, -3.44]}, "the_same_at_the_k_points_of_the_adatom's_runs,_which_can_miss_the_edges": {"r²SCAN+rVV10": [-4.92, -3.63], "HSE06+D3(BJ)": [-5.15, -3.44]}}, "free_atom": {"moment_muB": {"r²SCAN+rVV10": 2.0, "rev-vdW-DF2": 2.0, "PBEsol": 2.0, "HSE06+D3(BJ)": 2.0}}, "notes_on_the_results": {"doubts": ["The search in r²SCAN+rVV10 ended with a site or path that DFT hadn't converged and that might change a barrier.", "The search in r²SCAN+rVV10 stopped at its limit of paths or time, with rival routes untraced, so a barrier may be too high, and the direction that is called the easiest is only the easiest that was found.", "In r²SCAN+rVV10 the routes are those of an earlier round of the search. The last round's corrected potential lost one of them, or put its site or top at a point that DFT hadn't converged, within 0.1 eV.", "r²SCAN+rVV10 converged on a lower saddle than the one given, which the search's last paths don't include, so it may have missed a lower route.", "r²SCAN+rVV10 converged on a lower minimum than the one given, which the search's last paths don't include, so it may have missed a lower site.", "The search met a structure in which the atom has gone beneath the surface, or displaced or reacted with its atoms, and which is 0.54 eV lower in r²SCAN+rVV10. So any barriers are those of a metastable adatom, and the barrier to that structure, which wasn't calculated, may be lower.", "In r²SCAN+rVV10 a path between sites that is lower than the hop leads down into a rearranged structure, on the corrected potential. It wasn't counted as a hop, so the atom may well sink or react before it hops, and no rates are given.", "At the lowest site one Si–H bond has gone from 1.50 to 3.92 Å, with that H 1.84 Å from the adatom. So the adsorption energy includes a partial or whole reaction with the surface, and a hop may break and remake such bonds. Routes on which the atom carries that H away weren't counted, and may be far easier.", "In r²SCAN+rVV10 the other site 1 has partly filled or nearly touching levels, so the energy and moment there may depend on the cell and the k-mesh, and no polaron was sought.", "In r²SCAN+rVV10, rev-vdW-DF2, PBEsol and HSE06+D3(BJ) the spin differs between a site and its saddle. The barrier assumes that it changes freely, and a crossing of the two states elsewhere on the path could lie higher."]}, "run_times": ["r²SCAN+rVV10 relaxation of a clean slab (72 atoms): 49 s on 16 vCPUs (AMD EPYC).", "search for sites and paths on the learned potential PET-MAD-S v1.6.0 (73 atoms): 1,352 s on 8 vCPUs (AMD EPYC).", "r²SCAN+rVV10 single points that steer the search in the DFT code, 39 runs (73 atoms): 62 to 568 s each on 16 vCPUs (AMD EPYC, AMD EPYC 9755, Intel Xeon, Intel Xeon 6975P-C).", "search for sites and paths on the learned potential PET-OMat-S v1.0.0, corrected to the DFT points so far, 4 runs (73 atoms): 585 to 9,288 s each on 8 vCPUs (AMD EPYC, Intel Xeon).", "search for sites and paths on the learned potential PET-OMat-S v1.0.0, corrected to the DFT points so far, 13 runs (73 atoms): 1,080 to 15,062 s each on 16 vCPUs (AMD EPYC, Intel Xeon).", "r²SCAN+rVV10 points that settle a minimum, and its search for lower states, in the DFT code, 4 runs (73 atoms): 285 to 490 s each on 16 vCPUs (AMD EPYC, Intel Xeon).", "r²SCAN+rVV10 points that settle a saddle, and its search for lower states, in the DFT code, 3 runs (73 atoms): 500 to 2,426 s each on 16 vCPUs (AMD EPYC, Intel Xeon).", "search for sites between the caps, on the learned potential PET-MAD-S v1.6.0 (73 atoms): 88 s on 16 vCPUs (AMD EPYC).", "search for sites between the caps, on the learned potential PET-OMat-S v1.0.0 (73 atoms): 65 s on 16 vCPUs (AMD EPYC).", "r²SCAN+rVV10 single points that steer the search in the DFT code, 96 runs (73 atoms): 11 to 36 s each on one H100.", "r²SCAN+rVV10 points that settle a minimum, and its search for lower states, in the DFT code, 11 runs (73 atoms): 27 to 53 s each on one H100.", "r²SCAN+rVV10 points that settle a saddle, and its search for lower states, in the DFT code, 18 runs (73 atoms): 25 to 142 s each on one H100.", "r²SCAN+rVV10 single point of a clean slab, with the search for lower states, in the DFT code (72 atoms): 60 s on 16 vCPUs (AMD EPYC).", "r²SCAN+rVV10 states of a free atom in the DFT code (1 atoms): 101 s on 8 vCPUs (AMD EPYC).", "r²SCAN+rVV10 single point of a clean slab, for its band edges, in the DFT code (72 atoms): 6 s on one H200.", "rev-vdW-DF2 relaxation of a clean slab, 2 runs (72 atoms): 23 to 64 s each on 16 vCPUs (AMD EPYC).", "rev-vdW-DF2 single point of a clean slab, with the search for lower states, in the DFT code (72 atoms): 39 s on 16 vCPUs (AMD EPYC).", "rev-vdW-DF2 states of a free atom in the DFT code (1 atoms): 42 s on 8 vCPUs (AMD EPYC).", "rev-vdW-DF2 points that settle a saddle, and its search for lower states, in the DFT code (73 atoms): 47 s on one H100.", "rev-vdW-DF2 points that settle a minimum, and its search for lower states, in the DFT code (73 atoms): 28 s on one H100.", "PBEsol relaxation of a clean slab, 2 runs (72 atoms): 12 to 44 s each on 16 vCPUs (AMD EPYC).", "PBEsol single point of a clean slab, with the search for lower states, in the DFT code (72 atoms): 54 s on 16 vCPUs (AMD EPYC).", "PBEsol states of a free atom in the DFT code (1 atoms): 37 s on 8 vCPUs (AMD EPYC).", "PBEsol points that settle a saddle, and its search for lower states, in the DFT code (73 atoms): 48 s on one H100.", "PBEsol points that settle a minimum, and its search for lower states, in the DFT code (73 atoms): 22 s on one H100.", "HSE06+D3(BJ) single point of a clean slab, with the search for lower states, in the DFT code (72 atoms): 23 s on one H100.", "HSE06+D3(BJ) states of a free atom in the DFT code (1 atoms): 104 s on 8 vCPUs (AMD EPYC).", "HSE06+D3(BJ) single point of a clean slab, for its band edges, in the DFT code (72 atoms): 10 s on one H100.", "HSE06+D3(BJ) single points, with the search for lower states, in the DFT code (73 atoms): 50 s on one H100."]}